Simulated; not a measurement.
{"formula": "Ti2Pd", "space_group": "I4/mmm", "property": "lattice thermal conductivity", "of": {"temperature_K": 300}, "method": {"name": "the phonons' Boltzmann equation with three-phonon, four-phonon and isotope scattering but none by electrons, and wave-like tunnelling between branches, on forces from r²SCAN", "program": "The DFT code, phono3py 4.13 and FourPhonon 1.3, with our own scripts for the force constants", "known_error": "In our test on six metals, against the lattice's part in published calculations that have the electrons' scattering, three came within 15% and three were about 2 to 4 times too high, and four carbides and nitrides that we checked for their high values were 4 to 9 times too high."}, "notes": ["The conductivity is a mean over directions, for the perfect lattice as it is at 0 K, whether or not that survives to this temperature.", "The force constants were fitted to the forces in 88 randomly displaced supercells, without the long-range forces of Born charges, which need a gap.", "In r²SCAN the crystal has no gap, or one of under 0.1 eV. Heat that electrons carry, which is most of a good metal's, is left out, and so is their scattering of phonons. In our test, InAs, InSb and black phosphorus, whose calculated gaps are under 0.1 eV, came within 13% of their measured conductivities. Cu, TiC and θ-TaN came within 15% of the lattice's part in published calculations that have that scattering, but W was 4 times as high. Al was about 2 to 3.5 times as high as published even without it.", "The strongest bonds set the cubic forces' share, which says little of a loosely held atom.", "The carriers' medians are weighted by the heat that each mode carries, and that of the free path needn't be the product of the other two. These medians follow whichever modes still carry the heat, so more scattering can raise them.", "Branches are counted from the lowest at each wavevector.", "The phonons' mesh has 6,174 wavevectors, and a listed mode's share of the heat is that of all its equivalent wavevectors together. The modes nearest Γ also stand for the longer waves that the mesh misses, so their shares, and those of the lowest frequencies, depend on the mesh.", "Tunnelling between branches is in the conductivity, and is left out of the shares of the heat and of the medians. Tunnelling isn't calculated again for any figure in grains, with one isotope or without four-phonon scattering.", "The grains' walls are taken to scatter every phonon.", "The heat capacity and the diffusivity too are the vibrations' alone.", "The supercells' electrons are smeared by 0.2 eV, which weakens any anomaly that comes from the Fermi surface.", "Wavevectors q are in the reciprocal axes of the conventional cell."], "caution": "Some of these results are doubtful; see the notes after them.", "values": {"conductivity_W_per_m_K": 10, "conductivity_by_axis_W_per_m_K": {"a": 10, "b": 10, "c": 8.9}, "isotopically_pure_conductivity_W_per_m_K": 10, "conductivity_in_100_nm_grains_W_per_m_K": 6.0, "lattice_thermal_diffusivity_mm2_per_s": 4.1, "isochoric_heat_capacity_MJ_per_m3_K": 2.41, "heat_carriers": {"median_free_path_nm": 54, "median_speed_km_per_s": 2.9, "median_lifetime_ps": 17, "percent_of_heat_capacity_that_carries_half_the_heat": 0.99}, "frequency_below_which_heat_is_carried_cm-1": {"50%": 60, "90%": 222}, "percent_of_heat_by_frequency_cm-1": {"0 to 25": 12, "25 to 50": 29, "50 to 75": 20, "75 to 100": 10, "100 to 125": 1, "125 to 150": 2, "150 to 175": 5, "175 to 200": 4, "200 to 225": 9, "225 to 250": 5, "over 250": 4}, "percent_of_heat_by_branch": {"1": 23, "2": 20, "3": 30, "4": 6, "5": 6, "6": 9, "7 to 9": 8}, "modes_that_carry_the_most_heat": [{"branch": 3, "at": "q = (0, 0, 1/7)", "equivalent_wavevectors": 2, "frequency_cm-1": 24, "speed_km_per_s": 5.0, "lifetime_ps": 470, "percent_of_heat": 5.9}, {"branch": 3, "at": "q = (1/21, 0, 0)", "equivalent_wavevectors": 4, "frequency_cm-1": 29, "speed_km_per_s": 5.5, "lifetime_ps": 160, "percent_of_heat": 5.3}, {"branch": 3, "at": "q = (1/21, 0, 1/7)", "equivalent_wavevectors": 8, "frequency_cm-1": 41, "speed_km_per_s": 5.7, "lifetime_ps": 65, "percent_of_heat": 3.8}, {"branch": 3, "at": "q = (1/21, 1/21, 1/7)", "equivalent_wavevectors": 8, "frequency_cm-1": 51, "speed_km_per_s": 5.5, "lifetime_ps": 40, "percent_of_heat": 1.9}, {"branch": 3, "at": "q = (1/21, 1/21, 0)", "equivalent_wavevectors": 4, "frequency_cm-1": 41, "speed_km_per_s": 5.4, "lifetime_ps": 71, "percent_of_heat": 1.9}, {"branch": 1, "at": "q = (1/21, 0, 0)", "equivalent_wavevectors": 4, "frequency_cm-1": 16, "speed_km_per_s": 3.1, "lifetime_ps": 150, "percent_of_heat": 1.6}, {"branch": 2, "at": "q = (1/21, 0, 1/7)", "equivalent_wavevectors": 8, "frequency_cm-1": 23, "speed_km_per_s": 3.2, "lifetime_ps": 70, "percent_of_heat": 1.3}, {"branch": 1, "at": "q = (1/21, 1/21, 1/7)", "equivalent_wavevectors": 8, "frequency_cm-1": 22, "speed_km_per_s": 3.1, "lifetime_ps": 69, "percent_of_heat": 1.1}], "heat_capacity_weighted_anharmonic_linewidth_percent_of_frequency": 1.5, "cubic_forces_at_classical_thermal_displacements_percent_of_harmonic": 12, "four_phonon_percent_of_heat_carrying_phonons_scattering": 8, "tunnelling_percent_of_conductivity": 1}, "structure": {"cell": {"a": 3.102, "c": 9.933}, "sites": [["Ti", "4e", 0, 0, 0.3359], ["Pd", "2a", 0, 0, 0]], "relaxed_in": "r²SCAN", "starting_structure": "a measured one from the Crystallography Open Database"}, "ground_state": {"method": "r²SCAN", "program": "dft", "energy_above_hull_meV_per_atom": 0, "magnetic_order": "none"}, "notes_on_the_results": {"notes": ["Its phonons live so long that scattering by electrons, which is left out, may well dominate. So the conductivity may be several times too high, and fall too fast with temperature.", "The conductivity would be 11% higher without four-phonon scattering, and 2% lower in the relaxation-time approximation.", "Our own correction for the longest sound waves, which phono3py's mesh samples poorly, gives 10% of the conductivity.", "A separate calculation of its harmonic spectrum, by frozen waves, found no imaginary mode at its own wavevectors."]}, "run_times": {"this_property": ["Drawing of randomly displaced supercells: 1 s on 4 vCPUs (AMD EPYC).", "r²SCAN single point, 92 runs: from 9 s (18 atoms, 60 k-points) to 57 s (27 atoms, 60 k-points) on 16 vCPUs, summing to 37 min.", "phono3py and FourPhonon, phonon Boltzmann transport with three-phonon scattering and randomly sampled four-phonon processes, after a fit of force constants to given forces (3 atoms, 6,174 three-phonon q-points): 6.8 min on 16 vCPUs (AMD EPYC).", "Together these used 12 vCPU-hours."]}}